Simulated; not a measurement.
{"formula": "TlPrTe2", "space_group": "R-3m", "property": "Seebeck coefficient against doping and temperature", "of": {"carriers": "electrons"}, "method": {"name": "Boltzmann equation at a constant relaxation time, on r²SCAN's bands with spin–orbit coupling and without rVV10", "program": "VASP 6.6.1 and BoltzTraP2 26.3.1", "known_error": "In our tests on 18 doped crystals with gaps under 1 eV in r²SCAN, it missed 76 measured coefficients by 24 μV/K in the median, and nine in ten by under 100."}, "notes": ["The bands are VASP's, with its own PAW files, since our DFT code can't give spin–orbit coupling with the PAW files that we made to hold 4f in the core. So their gap without the coupling can differ from the ground state's.", "BoltzTraP2 interpolated the bands from 262 k-points that symmetry leaves distinct, and misses further points near the edges by about 1 meV.", "Each mass is that of one parabolic band with as many electrons and the same conductivity or Seebeck coefficient. Those are of the electrons alone, and count the undoped crystal's own among them.", "While one sign of carrier conducts, the coefficient depends on how the relaxation time changes with energy, and not on its length. The second set of values has scattering in proportion to the density of states, which in doped crystals missed measurements by more, nearly always falling short, and sometimes had the wrong sign.", "The highest power factor is sought among the dopings of 10¹⁷ to 10²¹ per cm³ that give the coefficient the carriers' own sign, and leave the Fermi level within 0.5 eV of the gap.", "Doping only moves the Fermi level in the static crystal's bands, which is crude at 10²¹ per cm³. Phonon drag and polarons are left out, and whether the crystal can be so doped or so heated isn't calculated.", "The remaining notes are on the crystal's structure and ground state.", "Pr is calculated as trivalent, with its 4f electrons held in the core, so their moment and levels are left out. Its PAW file is pslibrary's, regenerated with an added f projector that was set by agreement with VASP.", "Without spin–orbit coupling, a narrow gap in r²SCAN+rVV10 of a compound of Sb, Te, Hg or Tl can be too wide as well as too narrow.", "With spin–orbit coupling a gap in r²SCAN+rVV10 is usually too narrow, so it needn't be nearer the real one than the gap without.", "The ground state's values with spin–orbit coupling are our DFT code's without it, plus the changes that VASP finds in r²SCAN, since our DFT code can't add it with our PAW files that hold 4f electrons in the core."], "caution": "Some of these results are doubtful; see the notes after them.", "structure": {"cell": {"a": 4.561, "c": 24.214}, "sites": [["Tl", "3a", 0, 0, 0], ["Pr", "3b", 0, 0, 0.5], ["Te", "6c", 0, 0, 0.2418]], "relaxed_in": "r²SCAN+rVV10", "starting_structure": "a calculated one from the Materials Project"}, "values": {"net_doping_per_cm3": [1e+18, 1e+19, 1e+20, 1e+21], "seebeck_coefficient_microvolt_per_K": {"300 K": [-586, -389, -201, -60], "600 K": [-657, -477, -282, -105], "900 K": [-75, -487, -325, -137]}, "seebeck_coefficient_with_scattering_by_density_of_states_microvolt_per_K": {"300 K": [-529, -332, -150, -47], "600 K": [-241, -424, -237, -84], "900 K": [374, 6, -278, -112]}, "seebeck_coefficient_by_axis_microvolt_per_K": {"a": {"300 K": [-588, -391, -203, -62], "600 K": [-665, -480, -285, -107], "900 K": [-184, -500, -327, -138]}, "c": {"300 K": [-560, -362, -169, -6], "600 K": [-497, -422, -225, -38], "900 K": [383, -198, -259, -74]}}, "conductivity_over_relaxation_time_1e18_per_ohm_m_s": {"300 K": [0.048, 0.48, 4.7, 41], "600 K": [0.045, 0.44, 4.3, 39], "900 K": [0.14, 0.42, 4.0, 37]}, "conductivity_over_relaxation_time_by_axis_1e18_per_ohm_m_s": {"a": {"300 K": [0.068, 0.68, 6.7, 59], "600 K": [0.064, 0.63, 6.2, 57], "900 K": [0.17, 0.6, 5.8, 54]}, "c": {"300 K": [0.0089, 0.088, 0.82, 3.2], "600 K": [0.0064, 0.058, 0.54, 2.7], "900 K": [0.083, 0.054, 0.38, 2.3]}}, "undoped_seebeck_coefficient_microvolt_per_K": {"600 K": 202, "900 K": 122}, "undoped_seebeck_coefficient_with_scattering_by_density_of_states_microvolt_per_K": {"600 K": 538, "900 K": 355}, "undoped_seebeck_coefficient_by_axis_microvolt_per_K": {"a": {"600 K": 81, "900 K": 28}, "c": {"600 K": 548, "900 K": 398}}, "undoped_conductivity_over_relaxation_time_1e18_per_ohm_m_s": {"600 K": 0.011, "900 K": 0.16}, "undoped_conductivity_over_relaxation_time_by_axis_1e18_per_ohm_m_s": {"a": {"600 K": 0.012, "900 K": 0.18}, "c": {"600 K": 0.0084, "900 K": 0.12}}, "undoped_carriers_of_each_sign_per_cm3": {"600 K": 6.7e+16, "900 K": 1.1e+18}, "fermi_level_above_the_conduction_band_bottom_eV": {"300 K": [-0.11, -0.05, 0.02, 0.16], "600 K": [-0.28, -0.16, -0.03, 0.15], "900 K": [-0.43, -0.29, -0.11, 0.12]}, "conductivity_mass_in_electron_masses": {"300 K": [0.59, 0.59, 0.6, 0.69], "600 K": [0.64, 0.64, 0.65, 0.73], "900 K": [0.7, 0.7, 0.71, 0.77]}, "seebeck_mass_in_electron_masses": {"300 K": [2.1, 2.1, 2.1, 2.0], "600 K": [2.1, 2.1, 2.0, 1.9], "900 K": [1.9, 1.9, 1.9, 1.8]}, "highest_power_factor_over_relaxation_time_1e10_W_per_m_K2_s": {"300 K": 21, "600 K": 49, "900 K": 72}, "doping_at_that_power_factor_per_cm3": {"300 K": 3e+20, "600 K": 5e+20, "900 K": 7e+20}, "seebeck_coefficient_at_that_power_factor_microvolt_per_K": {"300 K": -132, "600 K": -158, "900 K": -170}, "gap_of_these_bands_eV": 0.66}, "ground_state": {"method": "r²SCAN+rVV10", "program": "our DFT code", "energy_above_hull_meV_per_atom": 0, "magnetic_order_without_4f_moments": "none"}, "notes_on_the_results": {"notes": ["The undoped crystal's own electrons and holes change the coefficient by 10 μV/K or more up to 10¹⁸ per cm³ at 600 K and up to 10¹⁹ at 900 K, and the second set's often at heavier doping and lower temperature too. Those values hang on the gap, and on giving electrons and holes the same relaxation time. r²SCAN usually makes a gap too narrow. In our DFT code and without spin–orbit coupling, HSE06 gives these bands a gap of 0.95 eV.", "The bands have a gap of 0.66 eV, against a gap of 0.77 eV without spin–orbit coupling. The 4f electrons of Pr are held in the core. That leaves out their moments, which would scatter the carriers, and their levels, which may lie in the gap and trap them.", "Within 0.3 eV of their bottom, the conduction bands have minima at the zone-boundary point k = (0, 0.5, 1) (3 valleys). Here k is in the reciprocal axes of the conventional cell. Valleys with a barrier of under 15 meV between them count as one.", "The undoped values hang on the gap, and the coefficient above all on the assumption that electrons and holes have the same relaxation time. At 600 K they hold only for a perfect crystal, since a real one's defects can outnumber so few carriers. At 300 K the gap is too wide for the sums to give them.", "The values without an axis are for grains of all orientations side by side. It can conduct under 5% as well along c as it does at best, so the coefficient there is of little use, and a few carriers of the other sign can set it.", "The remaining notes are on the crystal's structure and ground state.", "The ground state's band edges weren't searched for again with spin–orbit coupling, so its gap with that may be too wide."]}, "run_times": {"this_property": ["VASP, r²SCAN single point, 2 runs (4 atoms): 23 s (32 k-points, light settings) and 69 s (196 k-points) on 4 vCPUs (AMD EPYC).", "VASP, r²SCAN single point with band energies (4 atoms, 196 k-points, bands at 107 k-points): 3.3 min on 4 vCPUs (AMD EPYC).", "VASP, r²SCAN+SOC single point with band energies, 3 runs (4 atoms, 196 k-points): from 7.0 min (bands at 35 k-points) to 11 min (bands at 124 k-points) on 16 vCPUs (AMD EPYC), summing to 28 min.", "BoltzTraP2, band interpolation and Boltzmann transport (4 atoms, 5 bands, 262 irreducible k-points): 4 s on 4 vCPUs (AMD EPYC).", "BoltzTraP2, band interpolation and search for valleys (4 atoms, 5 bands, 262 irreducible k-points): 3 s on 4 vCPUs (AMD EPYC).", "Together these used 7.8 vCPU-hours."]}}